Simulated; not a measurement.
{"formula": "LaPdSbO6", "space_group": "P312", "property": "point defect", "of": {"defect": "Pd on La's site"}, "method": {"name": "HSE06 supercell at one k-point, with the atoms held where r²SCAN left them after a search in PBEsol, and corrected for its size", "program": "VASP 6.6.1, with our DFT code for the band gap and the permittivities, and pydefect 0.10.1 for the correction"}, "notes": ["Charges from +3 to −3 were calculated, in a supercell of 72 atoms whose images lie 10.5 Å apart. There, at one mean-value k-point, away from Γ, VASP relaxed 25 defect structures with PBEsol, and then, with r²SCAN, the best at each charge that the defect held. A relaxation stops, often at its first step in the second functional, once it is predicted to gain under 4 meV more in the first or 8 meV in the second, and that gain is counted. One that runs out of steps may have up to 50 meV left. The size correction (after Kumagai and Oba) uses a static permittivity of 12.9 to 15.3 by axis.", "Each charge's spin was chosen at a k-point that splits degenerate levels, and in PBEsol unless another came close there, so a higher one may be the true one. Only the nearest neighbours are listed, so longer bonds may be left out.", "The remaining notes are on the crystal's structure and ground state.", "In our tests on compounds of Rh, Ir, Pd, Pt or Au with oxygen or a halogen, the gap in r²SCAN was typically 30 to 50% narrower than HSE06's, which may itself be too wide."], "caution": "Some of these results are doubtful; see the notes after them.", "structure": {"cell": {"a": 5.232, "c": 5.237}, "sites": [["La", "1a", 0, 0, 0], ["Pd", "1d", "1/3", "2/3", 0.5], ["Sb", "1f", "2/3", "1/3", 0.5], ["O", "6l", 0.3673, 0.0014, 0.7107]], "relaxed_in": "r²SCAN", "starting_structure": "a calculated one, made by putting other elements into a structure from the Materials Project or the Crystallography Open Database and relaxing it with the learned potential PET-OMat"}, "values": {"host_band_gap_eV": 3.55, "stable_charges": [3, 1, 0, -1, -2], "further_charges_may_be_stable": true, "transition_levels": [{"charges": "+3/+1", "above_valence_band_eV": 0.27, "below_conduction_band_eV": 3.28}, {"charges": "+1/0", "above_valence_band_eV": 0.65, "below_conduction_band_eV": 2.9}, {"charges": "0/-1", "above_valence_band_eV": 0.82, "below_conduction_band_eV": 2.73}, {"charges": "-1/-2", "above_valence_band_eV": 3.15, "below_conduction_band_eV": 0.4}]}, "ground_state": {"method": "r²SCAN", "program": "our DFT code", "energy_above_hull_meV_per_atom": 0, "magnetic_order": "none"}, "notes_on_the_results": {"notes": ["VASP then ran HSE06 on seven of the defect's structures and on the perfect cell, with the atoms held. Those are the states that were stable in r²SCAN or might become so, with any other spin that lay lowest in PBEsol but that neither of the two could hold, and the hybrid hasn't tested any other charge. The valence-band top is the perfect cell's highest level, moved by r²SCAN's step from its k-point to the true top, and the gap of 3.6 eV is HSE06's by our DFT code. These values leave out spin–orbit coupling, which narrows the ground state's gap by 0.05 eV.", "As the Fermi level rises through the gap, the defect's charge goes from +3 to +1, then 0, then −1, then −2. (+3/+1) lies 0.27 eV above the valence-band top and 3.28 eV below the conduction-band bottom. It takes more than one electron at once, but there the charge +2 lies 0.06 eV higher, so near that a negative U isn't shown. (+1/0) lies 0.65 eV above the valence-band top and 2.90 eV below the conduction-band bottom. (0/−1) lies 0.82 eV above the valence-band top and 2.73 eV below the conduction-band bottom. (−1/−2) lies 3.15 eV above the valence-band top and 0.40 eV below the conduction-band bottom.", "Counting from the valence-band top, the study from r²SCAN's energies, in the same gap, has (+3/+1) at 0.14 eV; (+1/0) at 1.15 eV; (0/−1) at 1.31 eV; (−1/−2) at 2.90 eV; (−2/−3) at 3.19 eV.", "At a charge of +1, it has 6 O at 2.26 to 2.31 Å, where La had 6 O at 2.44 Å. At a charge of 0, with one unpaired electron and 65% of the atoms' spin on one Pd, it has 6 O at 2.24 to 2.40 Å, where La had 6 O at 2.44 Å. At a charge of −1, with two unpaired electrons and 76% of the atoms' spin on one Pd, it has 6 O at 2.35 to 2.38 Å, where La had 6 O at 2.44 Å. At a charge of +3, it has 6 O at 2.08 to 2.49 Å, where La had 6 O at 2.44 Å, and lies 0.3 Å off the site, and one O atom has moved 1.1 Å off its site, and two O have formed a bond of 1.48 Å. At a charge of −2, with one unpaired electron and 70% of the atoms' spin on one Pd, it has 6 O at 2.33 to 2.46 Å, where La had 6 O at 2.44 Å.", "At a charge of +3, HSE06 leaves a force of 1.4 eV/Å, net of any in the perfect cell, on an atom, so that state might gain up to some tenths of an eV by relaxing.", "Where Pd has a partly filled d or f shell, its levels are less sure, since its structures and spins come from semilocal functionals, and a hybrid too can misplace such a shell. That near the valence-band top, and at so high a charge, (+3/+1) may not lie in the gap at all, given the error of the correction for the cell's size.", "The charge 0 is stable by only 0.08 eV, which is within this method's error, so it may not be stable at all. In the study in r²SCAN, the last hole at a charge of +3 is bound hardly more deeply, if at all, than one that traps itself in the perfect crystal, which gains 0.40 eV with its self-interaction avoided. So it may belong or pass to the host, and that charge may not be stable. In the study in r²SCAN, the last electron at a charge of −2 is bound hardly more deeply, if at all, than one that traps itself in the perfect crystal, which gains 0.79 eV with its self-interaction avoided. So it may belong or pass to the host, and that charge may not be stable. In such a compound of Pd, HSE06's gap may be too wide as well as too narrow, and the levels' depths err with it."], "on_the_method": {"known_error": "This sort of defect wasn't checked systematically, but donors' levels deeper than 0.1 eV were 0.3 eV from measured ones on average, and anion vacancies' 0.5 eV."}}, "run_times": {"this_property": ["Our DFT code, r²SCAN single point (9 atoms, 81 k-points): 6 s on 4 vCPUs (AMD EPYC).", "Our DFT code, HSE06 single point with band energies (9 atoms, 81 k-points, bands at 7 k-points): 1.8 min on 16 vCPUs (AMD EPYC).", "Our DFT code, r²SCAN single point with band energies (9 atoms, 6×6×6 k-mesh, bands at 4 k-points): 10 s on 4 vCPUs (AMD EPYC).", "Our DFT code, r²SCAN DFPT Γ-point phonons, permittivity and Born charges with their ground state (9 atoms, 5×5×5 k-mesh, further k-points of its own for the field's response): 99 s on 4 vCPUs (Intel Xeon Platinum 8259CL).", "pydefect, finite-size charge corrections, 35 runs: 2 to 3 s each on 4 vCPUs, summing to 77 s.", "Its runs, timed or not, include those on the perfect crystal, and the semilocal search for the defect's structures."]}}